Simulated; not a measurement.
{"formula": "Ba3CaIr2O9", "space_group": "P-3m1", "property": "surface energy and work function", "of": {"face": "(1 0 -1 0)", "termination": "half a plane of O, with O at 0.72 Å beneath it as cut"}, "method": {"name": "r²SCAN on a slab", "program": "dft", "known_error": "In our r²SCAN tests on four faces of Fe and Ni, work functions were 0.25 to 1.0 eV too low, and Fe's mean surface energy matched measurement; other magnets' are untested."}, "notes": ["The slab was started in the crystal's magnetic order, and no other was tried at the face.", "The surface stress is rough: in our test on one face of a metal, it went from 0.8 to 1.9 N/m with the mesh and the thickness.", "The moments are sizes, for each element's outermost atoms, however deep those lie. Each is within a sphere whose radius is about 0.4 of its atom's shortest bond, so a change in that bond at the face changes the value by that alone.", "The cut leaves half of one plane on each side, and a face that ends in a whole plane can have very different values.", "The cut breaks 24.0 Ba–O (2.91 to 2.96 Å) and 9.6 Ir–O (1.92 to 2.03 Å) bonds per nm², for the two new faces together.", "The slab is bare and stoichiometric. A learned potential (PET-OMat) chose its cut and starting positions, from which r²SCAN relaxed it. A reconstruction may have been missed, and no other thickness was tried.", "The values leave out spin–orbit coupling.", "The remaining notes are on the crystal's structure and ground state.", "Without a U, r²SCAN can turn an insulating oxide or halide with moments into a metal.", "The magnetic orders were compared without spin–orbit coupling, which is strong on Ir, and can change which is lowest.", "r²SCAN can give a metal moments that are too large, or that the real one lacks, and can choose the wrong order."], "caution": "Some of these results are doubtful; see the notes after them.", "values": {"surface_energy_J_per_m2": 1.54, "work_function_eV": 4.62, "tensile_surface_stress_averaged_over_directions_N_per_m": -0.8, "outer_atoms_move_out_from_slab_middle_A": {"O": -0.29}, "moment_within_spheres_of_topmost_atoms_μB": {"Ir": 0.57}, "their_moment_within_spheres_in_the_crystal_μB": {"Ir": 0.8}}, "structure": {"cell": {"a": 5.826, "c": 7.165}, "sites": [["Ba", "1a", 0, 0, 0], ["Ba", "2d", "1/3", "2/3", 0.3349], ["Ca", "1b", 0, 0, 0.5], ["Ir", "2d", "1/3", "2/3", 0.8416], ["O", "3e", 0.5, 0, 0], ["O", "6i", 0.1787, 0.8213, 0.6861]], "relaxed_in": "r²SCAN", "starting_structure": "a calculated one from the Materials Project", "slab": {"atoms": 90, "thickness_A": 15.1, "surface_cell": {"a": 5.83, "b": 14.33, "gamma": 90.0}}}, "ground_state": {"method": "r²SCAN", "program": "dft", "energy_above_hull_meV_per_atom": 2, "magnetic_order": "antiferromagnetic", "kind_of_order_is_decided_in_this_method": false}, "notes_on_the_results": {"notes": ["Those differ slightly, which adds to the error of any difference between the runs, and can by itself fail a check.", "Relaxing moves O atoms by up to 1.3 Å, so the values are of a face that has rearranged, and may no longer end as it was cut.", "Another cut of this face gives 1.46 J/m², as the mean of its two sides.", "Another cut of this face gives 1.28 J/m², as the mean of its two sides.", "Another cut of this face gives 1.37 J/m², as the mean of its two sides.", "The remaining notes are on the crystal's structure and ground state.", "The magnetic order is undecided, since the lowest states are too close to rank with confidence.", "The Ir ions lie on a symmetry axis and, by a rough count from the net moment, may have their d level partly filled, and no run started from a Jahn–Teller distortion that alternates from ion to ion. So r²SCAN could have missed a gap that needs such a distortion, or an order of the orbitals or charges.", "Spin–orbit coupling takes the ground state's density of states at the Fermi level from 0.16 to 0.21 per eV per atom.", "By the formula's charges, its Ir has four 5d electrons, and in an octahedron spin–orbit coupling usually leaves such an ion with no moment (J = 0). So the real crystal may well have no moments on Ir, and no order of them. In our tests K₂OsBr₆ and Ba₂YIrO₆ kept their moments even with the coupling, though both are really non-magnetic (Warzanowski et al., doi:10.1103/PhysRevB.108.125120, 2023; and Hammerath et al., arXiv:1707.06027, 2017)."]}, "run_times": {"this_property": ["The learned potential PET-OMat, first guess at the structure, which DFT may not use (30 atoms): 12 s on 4 vCPUs (AMD EPYC).", "The learned potential PET-OMat, screening and relaxations of candidate slabs, 4 runs: from 87 s (at most 96 atoms, 1 face) to 7.6 min (at most 164 atoms, 6 faces) on 16 vCPUs, summing to 16 min.", "r²SCAN relaxation in a fixed cell (120 atoms, 14 k-points, spin-polarised, cell with vacuum, 9 steps): 9.3 min on 32 vCPUs (Intel Xeon).", "r²SCAN relaxation in a fixed cell, 5 runs (spin-polarised, cell with vacuum): from 3.7 min (60 atoms, 28 k-points, 6 steps) to 16 min (90 atoms, 21 k-points, 9 steps) on 16 vCPUs, summing to 45 min.", "r²SCAN single point, 10 runs (spin-polarised): from 21 s (30 atoms, 500 k-points) to 15 min (90 atoms, 40 k-points, cell with vacuum) on 16 vCPUs, summing to 58 min.", "r²SCAN relaxation in a fixed cell (30 atoms, 49 k-points, spin-polarised, cell with vacuum, 6 steps): 7.7 min on 16 vCPUs (Intel Xeon).", "r²SCAN single point (30 atoms, 100 k-points, spin-polarised, cell with vacuum): 6.9 min on 16 vCPUs (AMD EPYC).", "Together these used 41 vCPU-hours.", "These runs were for 7 cuts of its faces together."]}}